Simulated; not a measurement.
{"formula": "CoTi2O2(PO4)2", "space_group": "P2_1/c", "property": "magnetic ordering temperature, exchange couplings and magnons", "method": {"name": "r²SCAN+U (U = 2.3 eV on Co and 1.4 eV on Ti) fit to collinear orders' energies, with a classical Monte Carlo", "program": "The DFT code and UppASD 6.0.2", "known_error": "On oxides and fluorides with a U it was mostly too low, and came within a quarter of the measured ordering temperature for 7 of 9 in our first test but only 1 of 11 in a second, where it gave 0.1 to 2 times the measured one, and it was far too high for a ferromagnetic iodide."}, "notes": ["These values belong to the calculated collinear order, which may well not be the real one, and another order would have others.", "The couplings are from the energies of collinear orders, with the relaxed crystal held. 17 runs were made, in cells of up to 60 atoms. The k-meshes have 18 to 36 points.", "The model leaves out anisotropy, which can hold a collinear order against a small gain.", "The Curie–Weiss temperature is much rougher than an ordering temperature, and can have the wrong sign where couplings compete.", "A coupling's neighbours are the number of such pairs that an atom of its first site has, on average.", "With the same couplings, quantum spins S would have mean-field and Curie–Weiss temperatures (S + 1)/S times as large as these classical ones.", "With a U the couplings and magnons may still be too strong. Classical spins order too low, which can hide that in the temperature.", "The remaining notes are on the crystal's structure and ground state.", "In our tests on oxides, the gap in r²SCAN with a U missed measured ones by 0.5 eV on average, and was about as often too wide as too narrow.", "r²SCAN+U can choose the wrong magnetic order, or give one to a crystal that really has none."], "caution": "Some of these results are doubtful; see the notes after them.", "values": {"curie_temperature_K": null, "mean_field_temperature_K": null, "curie_weiss_temperature_K": -0.51, "model_keeps_the_order": false, "magnon_bandwidth_meV": null, "mean_spins_with_what_they_induce_μB": {"Co": 3.0}, "chief_couplings": [{"pair": "Co–Co", "distance_Å": 5.19, "neighbours": 4, "J_meV": -0.01}, {"pair": "Co–Co", "distance_Å": 7.3, "neighbours": 2, "J_meV": -0.04}, {"pair": "Co–Co", "distance_Å": 7.39, "neighbours": 2, "J_meV": 0.0}]}, "structure": {"cell": {"a": 7.364, "b": 7.393, "c": 7.298, "beta": 119.11}, "sites": [["Co", "2a", 0, 0, 0], ["Ti", "4e", 0.267, 0.2231, 0.791], ["P", "4e", 0.2463, 0.6239, 0.9963], ["O", "4e", 0.0574, 0.7495, 0.4081], ["O", "4e", 0.2235, 0.0027, 0.3182], ["O", "4e", 0.2327, 0.1629, 1.0039], ["O", "4e", 0.2576, 0.5111, 0.1775], ["O", "4e", 0.4411, 0.7401, 0.0746]], "relaxed_in": "r²SCAN+U (U = 2.3 eV on Co and 1.4 eV on Ti)", "starting_structure": "a calculated one from the Materials Project"}, "ground_state": {"method": "r²SCAN+U", "program": "dft", "energy_above_hull_meV_per_atom": 0, "magnetic_order": "ferromagnetic", "kind_of_order_is_decided_in_this_method": false}, "notes_on_the_results": {"notes": ["They are fitted to E = −Σ J e·e over pairs of unit vectors, so a positive J favours parallel spins. There are 6 couplings, out to 7.4 Å, which take in those of longer bonds. Of the couplings, 3 are too small to tell from none, and taken as none. The fit misses the energies by 0.00 meV per spin, where those energies span 0.11 meV per spin. One of the orders lies 0.11 meV per spin below the calculated order.", "All of one atom's couplings add up to: Co −0.13 meV.", "Cooled in UppASD, the model ends in a spiral or canted state, 0.11 meV per spin below this order. In that state the Co–Co pairs at 5.19 Å that are parallel in this order have a mean cosine of −0.14, and the Co–Co pairs at 7.30 Å that are parallel in this order have a mean cosine of −0.96.", "In a classical Monte Carlo (UppASD) the cooled state orders at 0.09 K, against 0.36 K in mean field. Since that state isn't the collinear order that was calculated, neither of its temperatures is given as a value. In one direction its order has next to no stiffness, since its layers or chains are hardly coupled or since couplings cancel, and a lone layer or chain of such spins never quite orders. So the Monte Carlo's figure is only an estimate: the temperature at which the order spreads across the finite sample that was simulated, or across one of its layers. Whether and where the real crystal orders would depend on its anisotropy and on quantum fluctuations, which are left out.", "The remaining notes are on the crystal's structure and ground state.", "The magnetic order is undecided, since the lowest states are too close to rank with confidence."]}, "run_times": {"this_property": ["r²SCAN+U single point, 17 runs (spin-polarised): from 11 s (30 atoms, 36 k-points) to 49 s (60 atoms, 18 k-points) on 16 vCPUs (AMD EPYC), summing to 7.5 min.", "UppASD, classical Heisenberg Monte Carlo temperature scan with the model's ground state (2 spins and 8 couplings per cell, supercells of some thousands of spins): 43 s on 16 vCPUs (AMD EPYC).", "Together these used 2.2 vCPU-hours."]}}